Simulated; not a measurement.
{"defect": "interstitial N", "place": "1.8 Å into the amorphous InGaZnO₄ from interface 2, amorphous InGaZnO₄ over amorphous SiO₂", "stack": "amorphous SiO₂ on amorphous InGaZnO₄", "series": ["an interstitial at one place by the interface (at atom O222) in a stack of amorphous SiO₂ on amorphous InGaZnO₄, by its element"], "model": "The clean cell has 245 atoms and is 11.0 × 11.0 Å in the plane. It repeats 14 Å of amorphous InGaZnO₄ and 12 Å of amorphous SiO₂, with no vacuum. The periodic stack has 14 Å of amorphous InGaZnO₄ and 12 Å of amorphous SiO₂, with two abrupt interfaces and no hydrogen. Both glasses were melted and quenched together, with walls to keep their cations from mixing, on the learned potential NEP89, and then annealed on the learned potential PET-MAD, while a restraint kept the layers from polarising along the normal. This one was chosen from 8 that r²SCAN relaxed, by their energies, gaps, built-in fields and odd coordinations. r²SCAN aged it by keeping whichever of 644 local disturbances lowered it, and relaxed its atoms and its period at a fixed area. The disorder of so small a cell leaves a built-in field of about 0.6 V/nm in the amorphous SiO₂, in r²SCAN. It is one model of many possible local structures.", "method": "Plane-wave PAW DFT in our DFT code, with waves that fade out about a cutoff of 510 eV and end at 561, the one k-point (¼, ¼, ¼) and 0.01 eV of Gaussian smearing. The meta-GGA r²SCAN and the screened hybrid HSE06 each relaxed all the atoms, at a fixed lattice. The learned potential PET-MAD, which knows no charge, relaxed 80 starts near this site and proposed 31 forms. Rough neutral single points, and then the relaxed states' orbitals, suggested which charges could be stable with the Fermi level between about -1.2 and 4.2 eV on HSE06's scale below. No charge past ±4 was tried, nor past ±2 in a cell that differs from the clean one only by an O atom or an added H. This case is an exception, as its search went on to +5. r²SCAN relaxed the likeliest forms, and some that were built by rule, with the charge +5, +3, +2, +1, 0, −1, −2 or −3. In each charge that it held, it also relaxed any new form among the lowest two that another learned potential found from those forms and 32 or more distortions. That search had two rounds, whose starts and forms are counted together, repeats included. The second had more and other distortions, and handed up to twice as many forms to r²SCAN. In the end, in the model of the images, one Gaussian and its dipole were replaced, unless that gave a lower energy, by three Gaussian charges of either sign, at the defect's centre and 4 Å above and below it, which add up to its own and are fitted to the far atoms' potential. The forms were then ranked again. HSE06 relaxed the lowest of them and further starts, with the charge +3, +2, +1, 0 or −1. Each charge's lowest state was then solved again, in every functional, with a free spin and a search for lower electronic states. A charge counts only if it stays at the defect. Its periodic images are removed by this study's own solution of Komsa and Pasquarello's model, with a Gaussian charge and a fitted dipole between layers of calculated permittivity, lined up at the far atoms. As a check, HSE06 relaxed each state again in a cell of twice the area, without that search. A layer's band edges are calculated apart, in the same functional on a k-mesh, and lined up by the potential at its inner atoms. They are the bulk material's, and lack a thin layer's confinement, though a monolayer's are those of the lone sheet. A crystal's have r²SCAN's shift from spin–orbit coupling, which nothing else has, and a glass's lie in the tails of its bands. No energy has vibrations or temperature.", "known_errors": "Against 10 measured levels of dangling bonds at Si and SiC under SiO₂, HSE06 was 0.58 eV off on average (28% of the gap). That failed our check, as it did no better between like cases than predicting no change. On Si its +1/0 levels were on average 0.31 eV too low (28%), and its 0/−1 levels 0.13 eV too high (12%). On SiC those of a C adatom over a second-layer C, which may not be the measured centre, were 2.01 eV too high (62%). Against 46 measured levels of main-group defects in bulk crystals, placed in the middle of such stacks' channels, HSE06 gave a value for 43, and was 0.13 eV off on average (7% of the gap). That missed our marks, but beat predicting no change between like cases. Against 24 measured levels of transition metals placed likewise, HSE06 was 0.18 eV off on average (13% of the gap). That passed our check. Against 9 measured levels in insulators, which are less surely assigned, HSE06 gave a value for 7, and was 0.54 eV off on average (8% of the insulator's calculated gap), mostly too low. That missed our marks, but beat predicting no change between like cases. Against 36 measured valence offsets at insulators, HSE06 was 0.73 eV off on average (36% of their size), mostly too low. That missed our marks, but beat predicting no change between like cases. HSE06's isotropic hyperfine couplings were a median of 22% from 9 measured ones. That missed our marks, but beat predicting no change between like cases. This stack's HSE06 barrier for holes from amorphous InGaZnO₄ into amorphous SiO₂, as a mean over its interfaces, is 0.81 eV (51%) under one laboratory's measurement. A 4×4 k-mesh moved r²SCAN's formation energies of seven defects by up to 0.03 eV (about 1%) in a stack on Si that is 12 Å wide, and a Si vacancy's by 0.18 eV (about 5%) in one of 11 Å. The search for forms had one round unless the method says two, and it can miss a lower one, above all in a glass. After one round, a harder search put some charge over 0.1 eV lower in r²SCAN in 18 of 70 random defects, by 0.55 eV on average (19% of those formation energies) and up to 1.3. After two, a third round did so in 8 of 50 others, by 0.47 eV on average (23% of those formation energies) and up to 1.0. A state with fewer than two unpaired electrons had our DFT code's light search for lower electronic states, and its standard one lowered none of 180 such states. In 139 defects, VASP's r²SCAN levels on the same structures differed by 0.02 eV on average (0.8% of the first layer's HSE06 gap).", "notes": ["In HSE06 these atoms have left their sites in the clean stack, by up to 1.8 Å: in charge −1, O222. The energies and levels of such a charge include that rearrangement.", "A level within about 1 eV of an edge of amorphous InGaZnO₄ may be that of a carrier which the glass traps by itself, beside the defect.", "In charge −1 it lies 0.8 Å into the amorphous InGaZnO₄ from interface 2, amorphous InGaZnO₄ over amorphous SiO₂.", "At a level outside the gap of amorphous InGaZnO₄, one of the two charges would in time give its carrier to those bands. It stays at the defect here, since this thin cell's gap is wider or its own atoms hold it."], "conventions": "Edges, levels and orbitals count from each functional's own valence edge of amorphous InGaZnO₄, where that layer comes nearest to the defect. A formation energy has the Fermi level there, and exchanges atoms with N₂ molecules. Atoms keep their numbers in the clean stack. The near atoms' places count from the defect's centre, with z across the layers. Each is at its periodic image nearest that, so a bond may cross the cell's edge. An IAO charge is an atom's charge in our DFT code's intrinsic atomic orbitals. A distortion includes any shift of whole layers against each other, which so small a cell can exaggerate.", "band_edges_eV": {"HSE06": {"amorphous InGaZnO₄": {"valence": 0.0, "conduction": 2.62}, "amorphous SiO₂": {"valence": -1.16, "conduction": 6.31}}, "HISS": {"amorphous InGaZnO₄": {"valence": 0.0, "conduction": 3.55}, "amorphous SiO₂": {"valence": -1.33, "conduction": 7.21}}, "TASK": {"amorphous InGaZnO₄": {"valence": 0.0, "conduction": 2.47}, "amorphous SiO₂": {"valence": -1.39, "conduction": 7.11}}, "r²SCAN": {"amorphous InGaZnO₄": {"valence": 0.0, "conduction": 1.51}, "amorphous SiO₂": {"valence": -1.18, "conduction": 5.18}}}, "lowest held charges as the Fermi level rises through the gap of amorphous InGaZnO₄": {"HSE06": ["+3", "+2", "+1", "0"], "HISS": ["+3", "+2", "+1", "0"], "TASK": ["+1", "0"], "r²SCAN": ["+2", "+1", "0"]}, "charge_transition_levels": [{"charges": "+3/+2", "eV": {"HSE06": 0.81, "HISS": 1.14, "TASK": 0.1, "r²SCAN": -0.02}, "against amorphous InGaZnO₄": {"in the gap": ["HSE06", "HISS", "TASK"], "under the valence edge": ["r²SCAN"]}, "in_HSE06": {"both_charges_can_be_the_lowest": true, "mass_weighted_distortion_angstrom_root_u": 4.5, "from the edges of amorphous InGaZnO₄, eV": {"over_valence": 0.81, "under_conduction": 1.81}, "from the edges of amorphous SiO₂, eV": {"over_valence": 1.98, "under_conduction": 5.49}, "at the fixed atoms of charge +3": {"vertical_level_eV": 2.54, "relaxation_energy_eV": 1.72}, "at the fixed atoms of charge +2": {"vertical_level_eV": -0.6, "relaxation_energy_eV": 1.42}, "eV in a cell of twice the area": 0.81}}, {"charges": "+2/+1", "eV": {"HSE06": 1.42, "HISS": 1.94, "TASK": -0.18, "r²SCAN": 0.33}, "against amorphous InGaZnO₄": {"in the gap": ["HSE06", "HISS", "r²SCAN"], "under the valence edge": ["TASK"]}, "in_HSE06": {"both_charges_can_be_the_lowest": true, "mass_weighted_distortion_angstrom_root_u": 15.1, "note": "The two charges differ in their bonds, so the distortion and any relaxation energy include that rebonding, which may have a barrier.", "from the edges of amorphous InGaZnO₄, eV": {"over_valence": 1.42, "under_conduction": 1.2}, "from the edges of amorphous SiO₂, eV": {"over_valence": 2.59, "under_conduction": 4.88}, "eV in a cell of twice the area": 1.33}}, {"charges": "+1/0", "eV": {"HSE06": 1.82, "HISS": 2.3, "TASK": 1.24, "r²SCAN": 0.98}, "against amorphous InGaZnO₄": {"in the gap": ["HSE06", "HISS", "TASK", "r²SCAN"]}, "in_HSE06": {"both_charges_can_be_the_lowest": true, "mass_weighted_distortion_angstrom_root_u": 5.0, "note": "The two charges differ in their bonds, so the distortion and any relaxation energy include that rebonding, which may have a barrier.", "from the edges of amorphous InGaZnO₄, eV": {"over_valence": 1.82, "under_conduction": 0.8}, "from the edges of amorphous SiO₂, eV": {"over_valence": 2.99, "under_conduction": 4.48}, "at the fixed atoms of charge +1": {"vertical_level_eV": 3.5, "relaxation_energy_eV": 1.68}, "at the fixed atoms of charge 0": {"vertical_level_eV": 0.35, "relaxation_energy_eV": 1.47}, "eV in a cell of twice the area": 1.85}}, {"charges": "0/−1", "eV": {"HSE06": 3.23, "HISS": 3.97, "TASK": 2.49, "r²SCAN": 2.32}, "against amorphous InGaZnO₄": {"over the conduction edge": ["HSE06", "HISS", "TASK", "r²SCAN"]}, "in_HSE06": {"both_charges_can_be_the_lowest": true, "mass_weighted_distortion_angstrom_root_u": 16.6, "note": "The two charges differ in their bonds, so the distortion and any relaxation energy include that rebonding, which may have a barrier.", "from the edges of amorphous InGaZnO₄, eV": {"over_valence": 3.23, "under_conduction": -0.6}, "from the edges of amorphous SiO₂, eV": {"over_valence": 4.39, "under_conduction": 3.08}, "at the fixed atoms of charge −1": {"vertical_level_eV": 0.68, "relaxation_energy_eV": 2.55}, "eV in a cell of twice the area": 3.24}}], "U = E(q+1) + E(q−1) − 2E(q), in eV, by q": {"+2": {"HSE06": 0.61, "HISS": 0.8, "TASK": -0.28, "r²SCAN": 0.35}, "+1": {"HSE06": 0.4, "HISS": 0.35, "TASK": 1.42, "r²SCAN": 0.65}, "0": {"HSE06": 1.4, "HISS": 1.67, "TASK": 1.25, "r²SCAN": 1.34}}, "charge_states": [{"charge": "+3", "formation_energy_eV": {"HSE06": -0.81, "HISS": -2.22, "r²SCAN": 1.81}, "in_HSE06": {"net_spin_moment_mu_B": 0, "atoms": [{"atom": "N246", "bonds_angstrom": {"O95": 1.227, "O75": 1.247, "Zn42": 2.217}, "bond_angles_degrees": [114.0, 117.7, 127.5], "iao_charge": 0.28}, {"atom": "Ga17", "bonds_angstrom": {"O108": 1.819, "O189": 1.835, "O140": 1.846, "O114": 1.877}, "bond_angles_degrees": [95.9, 97.7, 109.0, 114.1, 115.2, 120.0], "iao_charge": 1.07, "iao_charge_in_the_clean_stack": 1.08}, {"atom": "O181", "bonds_angstrom": {"Ga2": 1.873, "Zn55": 1.875, "Zn57": 1.909}, "bond_angles_degrees": [115.4, 116.4, 126.2], "iao_charge": -1.14, "iao_charge_in_the_clean_stack": -1.08}, {"atom": "In27", "bonds_angstrom": {"O231": 2.074, "O89": 2.149, "O192": 2.164, "O221": 2.168, "O232": 2.243, "O121": 2.262}, "iao_charge": 1.16, "iao_charge_in_the_clean_stack": 1.17}, {"atom": "O225", "bonds_angstrom": {"Zn47": 1.937, "Zn45": 1.997, "In35": 2.116, "Zn51": 2.221}, "bond_angles_degrees": [80.2, 81.0, 87.1, 99.0, 128.2, 128.3], "iao_charge": -1.23, "iao_charge_in_the_clean_stack": -1.12}, {"atom": "Zn42", "bonds_angstrom": {"O71": 1.851, "O198": 1.924, "O124": 2.018, "N246": 2.217}, "bond_angles_degrees": [78.0, 83.7, 93.2, 108.0, 143.2, 173.3], "iao_charge": 1.53, "iao_charge_in_the_clean_stack": 1.53}, {"atom": "O75", "bonds_angstrom": {"N246": 1.247, "In21": 2.392, "In23": 2.483}, "bond_angles_degrees": [109.4, 111.7, 118.6], "iao_charge": -0.36, "iao_charge_in_the_clean_stack": -0.99}, {"atom": "O95", "bonds_angstrom": {"N246": 1.227, "Ga15": 2.055}, "bond_angles_degrees": [122.9], "iao_charge": -0.3, "iao_charge_in_the_clean_stack": -1.15}], "new_bonds_angstrom": {"In21–O82": 2.32, "In23–O204": 2.2, "Zn42–O124": 2.02, "Zn42–N246": 2.22, "Zn45–O140": 2.15, "Zn51–O225": 2.22, "Zn55–O189": 2.05, "O75–N246": 1.25, "O95–N246": 1.23}, "broken_bonds_angstrom": {"Ga17–O181": 2.78, "In27–O225": 3.4, "Zn42–O75": 2.95, "Zn42–O95": 3.12, "Zn51–O201": 3.12, "Zn55–O95": 2.75, "Zn59–O95": 3.46}, "largest_move_of_a_host_atom_angstrom": {"within 5 Å": 1.44, "beyond": 0.65}, "localised_orbitals": [{"eV": 1.82, "spin": "both", "filling": 0.0, "share_on_the_near_atoms": 0.94, "largest_shares": {"N246": 0.44, "O95": 0.22, "O75": 0.17}}], "included_correction_for_periodic_images_eV": 1.08, "near_atoms_angstrom": {"O95": [-0.31, 0.03, 0.14], "N246": [-0.85, 0.75, -0.69], "Ga15": [-1.36, -1.26, 1.35], "O75": [-2.09, 0.83, -0.67], "O222": [1.56, -2.02, -1.02], "Zn55": [-0.18, 1.27, 2.59], "Zn42": [0.08, 1.67, -2.48], "O218": [-0.3, -2.69, 1.54], "Zn59": [2.92, -1.19, 0.2], "O204": [-1.18, 2.62, 1.39], "O227": [-1.47, -0.23, 2.84], "O134": [-2.84, -1.68, 0.46], "O198": [0.96, 3.04, -1.46], "O181": [1.65, 1.08, 2.91], "O71": [-0.95, 0.43, -3.4], "O119": [2.39, -2.34, 1.68], "Si152": [1.74, -2.11, -2.64], "In29": [1.15, -3.71, 0.38], "Zn57": [2.79, 2.15, 1.82], "In21": [-3.05, 0.5, -2.84], "In23": [-3.13, 2.83, 0.39], "O124": [1.83, 1.88, -3.47], "O189": [-0.5, 2.32, 4.32], "Ga2": [2.44, 0.32, 4.44], "O232": [-3.13, -3.84, 2.67], "O192": [-1.46, -2.85, 4.63], "Ga17": [1.12, 2.96, 4.89], "In35": [4.2, -3.55, 2.24], "O89": [-4.44, -1.6, 3.8], "O140": [1.98, 4.29, 3.94], "O108": [2.24, 1.71, 5.59], "Zn51": [4.34, 4.77, 1.45], "In27": [-3.57, -3.29, 4.8], "Zn47": [-4.27, -5.31, 2.35], "Zn45": [4.09, 4.4, 4.33], "O114": [0.87, 3.97, 6.45], "O221": [-3.14, -2.44, 6.74], "O225": [5.04, -5.18, 3.29], "O231": [-3.49, -5.29, 5.34], "O121": [5.48, -2.93, 5.89]}}, "change of HSE06's formation energy in a cell of twice the area, eV": 0.05, "higher_forms_without_the_electronic_search": {"HSE06": [{"eV_higher": 0.07, "net_spin_moment_mu_B": 0, "new_bonds_angstrom": {"Ga15–N246": 2.18, "In21–O82": 2.32, "In23–O204": 2.2, "Zn42–O124": 2.03, "Zn45–O140": 2.16, "Zn51–O225": 2.23, "Zn55–O189": 2.04, "O75–N246": 1.26, "O95–N246": 1.21}, "broken_bonds_angstrom": {"Ga15–O95": 2.97, "Ga17–O181": 2.81, "In27–O225": 3.4, "Zn42–O75": 2.71, "Zn51–O201": 3.11, "Zn55–O95": 3.35, "Zn59–O95": 3.34}}], "r²SCAN": [{"eV_higher": 0.05, "net_spin_moment_mu_B": 0, "new_bonds_angstrom": {"Zn55–O189": 2.08, "Zn59–O133": 2.07, "O95–N246": 1.23, "O222–N246": 1.31}, "broken_bonds_angstrom": {"Ga12–O111": 2.52, "Ga17–O181": 2.85, "In27–O225": 3.29, "In29–O222": 2.85, "In39–O90": 3.34, "Zn42–O95": 3.22, "Zn51–O201": 3.16, "Zn55–O95": 2.85, "Zn59–O95": 3.56, "Zn59–O222": 2.89}}, {"eV_higher": 0.19, "net_spin_moment_mu_B": 0, "new_bonds_angstrom": {"Ga15–N246": 2.34, "Zn51–O92": 2.22, "Zn55–O189": 2.08, "Zn59–O133": 2.08, "O95–N246": 1.18, "O222–N246": 1.37}, "broken_bonds_angstrom": {"Ga12–O111": 2.63, "Ga15–O95": 3.16, "Ga17–O181": 2.81, "In27–O225": 3.01, "In29–O222": 2.68, "In39–O90": 3.4, "Zn42–O95": 2.84, "Zn46–O227": 2.41, "Zn51–O201": 3.15, "Zn55–O95": 3.62, "Zn59–O95": 3.74, "Zn59–O222": 2.71}}]}}, {"charge": "+2", "formation_energy_eV": {"HSE06": 0.0, "HISS": -1.08, "r²SCAN": 1.79}, "in_HSE06": {"net_spin_moment_mu_B": 1, "atoms": [{"atom": "N246", "bonds_angstrom": {"O95": 1.302, "O75": 1.353, "Zn42": 2.027}, "bond_angles_degrees": [115.2, 115.5, 128.0], "iao_charge": 0.01}, {"atom": "Ga17", "bonds_angstrom": {"O108": 1.829, "O189": 1.835, "O140": 1.85, "O114": 1.914}, "bond_angles_degrees": [93.6, 94.9, 106.1, 115.5, 117.3, 121.1], "iao_charge": 1.07, "iao_charge_in_the_clean_stack": 1.08}, {"atom": "O181", "bonds_angstrom": {"Ga2": 1.876, "Zn55": 1.896, "Zn57": 1.917}, "bond_angles_degrees": [113.1, 117.6, 129.2], "iao_charge": -1.12, "iao_charge_in_the_clean_stack": -1.08}, {"atom": "In27", "bonds_angstrom": {"O231": 2.068, "O89": 2.147, "O192": 2.17, "O221": 2.181, "O232": 2.227, "O121": 2.266}, "iao_charge": 1.17, "iao_charge_in_the_clean_stack": 1.17}, {"atom": "O225", "bonds_angstrom": {"Zn47": 1.948, "Zn45": 1.996, "In35": 2.116, "Zn51": 2.268}, "bond_angles_degrees": [79.4, 79.4, 86.0, 99.2, 127.0, 127.8], "iao_charge": -1.23, "iao_charge_in_the_clean_stack": -1.12}, {"atom": "Zn42", "bonds_angstrom": {"O71": 1.886, "O198": 1.955, "N246": 2.027, "O124": 2.052}, "bond_angles_degrees": [76.3, 92.4, 95.4, 102.4, 153.0, 164.0], "iao_charge": 1.53, "iao_charge_in_the_clean_stack": 1.53}, {"atom": "O75", "bonds_angstrom": {"N246": 1.353, "In21": 2.2, "In23": 2.227}, "bond_angles_degrees": [110.9, 114.3, 117.1], "iao_charge": -0.48, "iao_charge_in_the_clean_stack": -0.99}, {"atom": "O95", "bonds_angstrom": {"N246": 1.302, "Ga15": 1.922}, "bond_angles_degrees": [124.0], "iao_charge": -0.46, "iao_charge_in_the_clean_stack": -1.15}], "new_bonds_angstrom": {"In23–O204": 2.23, "Zn42–O124": 2.05, "Zn42–N246": 2.03, "Zn45–O140": 2.17, "Zn51–O225": 2.27, "Zn55–O189": 2.13, "O75–N246": 1.35, "O95–N246": 1.3}, "broken_bonds_angstrom": {"Ga17–O181": 2.53, "In27–O225": 3.34, "Zn42–O75": 2.88, "Zn42–O95": 3.01, "Zn51–O201": 3.05, "Zn55–O95": 2.42, "Zn59–O95": 3.49}, "largest_move_of_a_host_atom_angstrom": {"within 5 Å": 1.23, "beyond": 0.61}, "hirshfeld_spins": {"N246": 0.56, "O95": 0.2, "O75": 0.11}, "hyperfine_couplings_MHz": [{"atom": "In23", "isotope": "In-115", "isotropic": 305.0, "principal_values": [295.4, 296.3, 323.1]}, {"atom": "N246", "isotope": "N-14", "isotropic": 47.7, "principal_values": [7.4, 8.4, 127.2]}, {"atom": "O95", "isotope": "O-17", "isotropic": -24.0, "principal_values": [-95.6, 9.8, 13.6]}, {"atom": "O75", "isotope": "O-17", "isotropic": -12.6, "principal_values": [-50.5, 5.3, 7.4]}], "localised_orbitals": [{"eV": 0.05, "spin": "up", "filling": 1.0, "share_on_the_near_atoms": 0.94, "largest_shares": {"N246": 0.42, "O95": 0.24, "O75": 0.15}}, {"eV": 3.45, "spin": "down", "filling": 0.0, "share_on_the_near_atoms": 0.7, "largest_shares": {"N246": 0.36, "O95": 0.12, "O75": 0.07}}], "included_correction_for_periodic_images_eV": 0.47, "near_atoms_angstrom": {"O95": [-0.33, 0.16, 0.35], "N246": [-0.82, 0.88, -0.62], "Ga15": [-1.32, -1.19, 1.29], "O75": [-2.17, 0.98, -0.64], "O222": [1.53, -2.02, -1.03], "Zn42": [0.13, 1.53, -2.29], "Zn55": [-0.17, 1.27, 2.49], "O218": [-0.31, -2.67, 1.54], "Zn59": [2.89, -1.17, 0.18], "O227": [-1.46, -0.24, 2.87], "O204": [-1.11, 2.7, 1.42], "O134": [-2.84, -1.66, 0.47], "O198": [0.98, 3.07, -1.43], "O71": [-0.91, 0.43, -3.41], "O181": [1.65, 1.22, 3.02], "O119": [2.39, -2.32, 1.68], "Si152": [1.71, -2.11, -2.65], "In29": [1.13, -3.69, 0.37], "Zn57": [2.81, 2.16, 1.82], "In21": [-2.96, 0.56, -2.65], "In23": [-3.06, 2.78, 0.34], "O124": [1.8, 1.87, -3.43], "O189": [-0.51, 2.31, 4.32], "Ga2": [2.44, 0.31, 4.46], "O192": [-1.46, -2.86, 4.63], "O232": [-3.14, -3.86, 2.67], "Ga17": [1.15, 2.91, 4.83], "In35": [4.23, -3.54, 2.23], "O89": [-4.43, -1.6, 3.82], "O140": [1.98, 4.29, 3.93], "O108": [2.27, 1.7, 5.62], "Zn51": [4.34, 4.78, 1.42], "In27": [-3.58, -3.32, 4.78], "Zn47": [-4.25, -5.34, 2.28], "Zn45": [4.11, 4.42, 4.3], "O114": [0.87, 3.94, 6.42], "O221": [-3.15, -2.46, 6.74], "O225": [5.08, -5.17, 3.28], "O231": [-3.5, -5.29, 5.39], "O121": [5.48, -2.94, 5.88]}}, "change of HSE06's formation energy in a cell of twice the area, eV": 0.05, "higher_forms_without_the_electronic_search": {"HSE06": [{"eV_higher": 0.17, "net_spin_moment_mu_B": 1, "new_bonds_angstrom": {"Ga15–N246": 1.99, "In23–O204": 2.22, "Zn42–O124": 2.07, "Zn51–O225": 2.28, "Zn55–O189": 2.09, "O75–N246": 1.38, "O95–N246": 1.27}, "broken_bonds_angstrom": {"Ga15–O95": 2.87, "Ga17–O181": 2.7, "In27–O225": 3.34, "Zn42–O75": 2.69, "Zn51–O201": 3.02, "Zn55–O95": 3.06, "Zn59–O95": 3.3}}], "r²SCAN": [{"eV_higher": 0.14, "net_spin_moment_mu_B": 1, "new_bonds_angstrom": {"Ga15–N246": 1.99, "In23–O204": 2.23, "Zn42–O124": 2.09, "Zn55–O189": 2.09, "O75–N246": 1.41, "O95–N246": 1.28}, "broken_bonds_angstrom": {"Ga15–O95": 2.89, "Ga17–O181": 2.69, "In27–O225": 3.31, "Zn42–O75": 2.66, "Zn51–O201": 3.04, "Zn55–O95": 3.03, "Zn59–O95": 3.27}}, {"eV_higher": 0.2, "net_spin_moment_mu_B": 1, "new_bonds_angstrom": {"Ga15–N246": 2.21, "Zn55–O189": 2.05, "O95–N246": 1.16}, "broken_bonds_angstrom": {"Ga15–O95": 2.92, "Zn42–O95": 2.91, "Zn55–O95": 2.62, "Zn59–O95": 2.89}}]}}, {"charge": "+1", "formation_energy_eV": {"HSE06": 1.42, "HISS": 0.87, "r²SCAN": 2.13}, "in_HSE06": {"net_spin_moment_mu_B": 2, "atoms": [{"atom": "N246", "bonds_angstrom": {"O95": 1.232, "Ga15": 2.019, "Zn42": 2.321}, "bond_angles_degrees": [103.9, 117.5, 135.0], "iao_charge": -0.19}, {"atom": "O95", "bonds_angstrom": {"N246": 1.232, "Zn59": 2.203}, "bond_angles_degrees": [118.7], "iao_charge": -0.33, "iao_charge_in_the_clean_stack": -1.15}, {"atom": "Ga15", "bonds_angstrom": {"O134": 1.784, "O218": 1.807, "O227": 1.86, "N246": 2.019}, "bond_angles_degrees": [103.1, 106.1, 109.2, 111.2, 113.1, 113.6], "iao_charge": 1.0, "iao_charge_in_the_clean_stack": 1.02}, {"atom": "Zn42", "bonds_angstrom": {"O71": 1.921, "O75": 1.932, "O198": 1.934, "N246": 2.321}, "bond_angles_degrees": [82.9, 92.9, 103.4, 104.1, 120.3, 139.0], "iao_charge": 1.54, "iao_charge_in_the_clean_stack": 1.53}, {"atom": "Zn55", "bonds_angstrom": {"O181": 1.916, "O204": 1.989, "O227": 1.992, "O189": 2.106}, "bond_angles_degrees": [82.2, 94.3, 98.0, 110.3, 120.5, 129.0], "iao_charge": 1.52, "iao_charge_in_the_clean_stack": 1.51}], "new_bonds_angstrom": {"Ga15–N246": 2.02, "Zn42–N246": 2.32, "Zn55–O189": 2.11, "O95–N246": 1.23}, "broken_bonds_angstrom": {"Ga15–O95": 2.81, "Zn42–O95": 2.88, "Zn55–O95": 2.55}, "largest_move_of_a_host_atom_angstrom": {"within 5 Å": 0.74, "beyond": 0.15}, "hirshfeld_spins": {"N246": 1.01, "O95": 0.68}, "hyperfine_couplings_MHz": [{"atom": "Ga15", "isotope": "Ga-69", "isotropic": 113.8, "principal_values": [97.9, 100.6, 143.0]}, {"atom": "O95", "isotope": "O-17", "isotropic": -33.0, "principal_values": [-82.2, -47.7, 30.7]}, {"atom": "N246", "isotope": "N-14", "isotropic": 26.6, "principal_values": [-5.0, 32.6, 52.3]}, {"atom": "O75", "isotope": "O-17", "isotropic": -6.9, "principal_values": [-10.9, -5.0, -4.8]}], "localised_orbitals": [{"eV": -0.03, "spin": "up", "filling": 1.0, "share_on_the_near_atoms": 0.93, "largest_shares": {"N246": 0.48, "O95": 0.29}}, {"eV": 2.9, "spin": "down", "filling": 0.0, "share_on_the_near_atoms": 0.94, "largest_shares": {"N246": 0.35, "O95": 0.35, "Ga15": 0.09, "Zn42": 0.06}}, {"eV": 4.14, "spin": "down", "filling": 0.0, "share_on_the_near_atoms": 0.74, "largest_shares": {"N246": 0.43, "O95": 0.19}}], "included_correction_for_periodic_images_eV": 0.1, "near_atoms_angstrom": {"N246": [-0.01, -0.04, 0.01], "O95": [1.09, 0.28, 0.47], "Ga15": [-1.21, -1.18, 1.18], "Zn42": [-0.35, 1.46, -1.72], "O75": [-2.15, 1.49, -1.03], "Zn55": [-0.01, 1.3, 2.54], "O222": [1.56, -2.17, -1.05], "Zn59": [2.79, -1.09, 0.18], "O227": [-1.32, -0.19, 2.75], "O218": [-0.3, -2.7, 1.5], "O204": [-0.76, 2.72, 1.36], "O134": [-2.79, -1.51, 0.43], "O198": [0.88, 2.9, -1.32], "O71": [-0.84, 0.35, -3.21], "O119": [2.42, -2.25, 1.68], "Si152": [1.62, -2.26, -2.67], "In29": [1.2, -3.7, 0.41], "O181": [1.78, 1.43, 3.2], "O189": [-0.45, 2.33, 4.32]}}, "change of HSE06's formation energy in a cell of twice the area, eV": -0.04, "higher_forms_without_the_electronic_search": {"r²SCAN": [{"eV_higher": 0.28, "net_spin_moment_mu_B": 0, "new_bonds_angstrom": {"Ga15–N246": 2.03, "Zn42–N246": 2.09, "Zn55–O189": 2.1, "O95–N246": 1.24}, "broken_bonds_angstrom": {"Ga15–O95": 2.66, "Zn42–O95": 2.78, "Zn59–O95": 2.58}}, {"eV_higher": 0.7, "net_spin_moment_mu_B": 0, "new_bonds_angstrom": {"Zn42–N246": 2.05, "Zn55–O189": 2.09, "Zn59–N246": 2.1, "O95–N246": 1.26}, "broken_bonds_angstrom": {"Zn42–O95": 2.79, "Zn59–O95": 2.63}}, {"eV_higher": 0.93, "net_spin_moment_mu_B": 0, "new_bonds_angstrom": {"Ga6–N246": 2.07, "In23–O204": 2.19, "Zn42–O124": 2.12, "Zn42–N246": 2.0, "Zn51–O225": 2.3, "Zn55–O189": 2.16, "O75–N246": 1.44, "O95–N246": 1.43}, "broken_bonds_angstrom": {"Ga6–O115": 2.89, "Ga12–O111": 2.6, "In27–O225": 3.33, "Zn42–O75": 2.88, "Zn42–O95": 2.97, "Zn51–O201": 3.32, "Zn59–O95": 3.41}}, {"eV_higher": 1.14, "net_spin_moment_mu_B": 0, "new_bonds_angstrom": {"In29–N246": 2.39, "Zn55–O189": 2.14, "Zn59–O181": 2.1, "Si152–N246": 1.84, "O222–N246": 1.22}, "broken_bonds_angstrom": {"Ga17–O181": 2.9, "In29–O222": 3.15, "Zn59–O90": 3.49, "Si152–O222": 2.58}}, {"eV_higher": 1.46, "net_spin_moment_mu_B": 0, "new_bonds_angstrom": {"Zn55–O189": 2.18, "Zn59–O181": 2.16, "Si152–N246": 1.8, "O222–N246": 1.27}, "broken_bonds_angstrom": {"Ga17–O181": 2.96, "Zn59–O90": 3.39, "Si152–O222": 2.67}}]}}, {"charge": "0", "formation_energy_eV": {"HSE06": 3.25, "HISS": 3.16, "r²SCAN": 3.11}, "in_HSE06": {"net_spin_moment_mu_B": 1, "atoms": [{"atom": "N246", "bonds_angstrom": {"O95": 1.344, "Ga15": 1.925, "Zn42": 1.982}, "bond_angles_degrees": [106.0, 115.4, 134.5], "iao_charge": -0.46}, {"atom": "Ga15", "bonds_angstrom": {"O134": 1.804, "O218": 1.836, "O227": 1.909, "N246": 1.925}, "bond_angles_degrees": [104.3, 104.4, 108.3, 110.0, 111.4, 117.7], "iao_charge": 0.98, "iao_charge_in_the_clean_stack": 1.02}, {"atom": "O95", "bonds_angstrom": {"N246": 1.344, "Zn59": 2.045, "Zn55": 2.114}, "bond_angles_degrees": [99.1, 110.3, 144.4], "iao_charge": -0.67, "iao_charge_in_the_clean_stack": -1.15}, {"atom": "Zn42", "bonds_angstrom": {"O71": 1.979, "N246": 1.982, "O75": 1.982, "O198": 2.018}, "bond_angles_degrees": [90.5, 91.2, 110.5, 114.5, 114.9, 127.2], "iao_charge": 1.52, "iao_charge_in_the_clean_stack": 1.53}], "new_bonds_angstrom": {"Ga15–N246": 1.93, "Zn42–N246": 1.98, "O95–N246": 1.34}, "broken_bonds_angstrom": {"Ga15–O95": 2.64, "Zn42–O95": 2.83}, "largest_move_of_a_host_atom_angstrom": {"within 5 Å": 0.8, "beyond": 0.16}, "hirshfeld_spins": {"N246": 0.64, "O95": 0.22}, "hyperfine_couplings_MHz": [{"atom": "Ga15", "isotope": "Ga-69", "isotropic": -132.1, "principal_values": [-138.3, -134.5, -123.5]}, {"atom": "N246", "isotope": "N-14", "isotropic": 36.8, "principal_values": [-2.7, -0.1, 113.2]}, {"atom": "O95", "isotope": "O-17", "isotropic": -22.7, "principal_values": [-102.5, 15.5, 18.7]}, {"atom": "Zn59", "isotope": "Zn-67", "isotropic": 29.5, "principal_values": [27.1, 27.3, 34.2]}], "localised_orbitals": [{"eV": 0.68, "spin": "up", "filling": 1.0, "share_on_the_near_atoms": 0.92, "largest_shares": {"N246": 0.43, "O95": 0.3}}, {"eV": 0.84, "spin": "up", "filling": 1.0, "share_on_the_near_atoms": 0.95, "largest_shares": {"O95": 0.37, "N246": 0.34, "Zn42": 0.07}}, {"eV": 1.08, "spin": "down", "filling": 1.0, "share_on_the_near_atoms": 0.95, "largest_shares": {"O95": 0.37, "N246": 0.32, "Zn42": 0.07, "Ga15": 0.06}}, {"eV": 4.45, "spin": "down", "filling": 0.0, "share_on_the_near_atoms": 0.78, "largest_shares": {"N246": 0.47, "O95": 0.15}}], "included_correction_for_periodic_images_eV": 0.0, "near_atoms_angstrom": {"N246": [0.0, 0.0, 0.0], "O95": [1.08, 0.27, 0.75], "Ga15": [-1.13, -1.13, 1.07], "Zn42": [-0.32, 1.25, -1.51], "Zn55": [0.13, 1.22, 2.38], "Zn59": [2.64, -0.95, 0.22], "O75": [-2.21, 1.49, -0.97], "O222": [1.53, -2.16, -1.04], "O227": [-1.28, -0.21, 2.74], "O218": [-0.28, -2.7, 1.5], "O204": [-0.7, 2.72, 1.35], "O134": [-2.77, -1.53, 0.44], "O198": [0.84, 2.89, -1.32], "O71": [-0.89, 0.37, -3.19], "O119": [2.47, -2.26, 1.68], "Si152": [1.58, -2.24, -2.66], "In29": [1.23, -3.68, 0.43]}}, "change of HSE06's formation energy in a cell of twice the area, eV": -0.01, "higher_forms_without_the_electronic_search": {"r²SCAN": [{"eV_higher": 0.33, "net_spin_moment_mu_B": 1, "new_bonds_angstrom": {"Zn42–N246": 1.96, "Zn55–O189": 2.17, "Zn59–N246": 1.98, "O95–N246": 1.38}, "broken_bonds_angstrom": {"Zn42–O95": 2.75, "Zn59–O95": 2.65}}, {"eV_higher": 0.79, "net_spin_moment_mu_B": 1, "new_bonds_angstrom": {"In29–N246": 2.21, "Zn43–N246": 1.97, "O211–N246": 1.38}, "broken_bonds_angstrom": {"Ga6–O81": 2.47, "In29–O119": 3.53, "In29–O122": 3.05, "Zn43–O211": 2.78}}, {"eV_higher": 0.82, "net_spin_moment_mu_B": 1, "new_bonds_angstrom": {"In29–O211": 2.15, "Zn59–N246": 2.02, "Si152–N246": 1.79, "O222–N246": 1.35}, "broken_bonds_angstrom": {"In29–O119": 3.88, "In29–O122": 3.59, "Zn51–O201": 2.67, "Zn59–O222": 2.83, "Si152–O222": 2.56}}, {"eV_higher": 0.96, "net_spin_moment_mu_B": 1, "new_bonds_angstrom": {"In29–N246": 2.19, "Zn55–O189": 2.22, "Si152–N246": 1.76, "O222–N246": 1.31}, "broken_bonds_angstrom": {"In29–O222": 3.06, "Zn59–O90": 3.03, "Si152–O222": 2.51}}, {"eV_higher": 1.54, "net_spin_moment_mu_B": 1, "new_bonds_angstrom": {"Ga10–O218": 2.14, "Ga15–N246": 2.27, "In29–N246": 2.14, "O222–N246": 1.42}, "broken_bonds_angstrom": {"In29–O222": 2.86}}, {"eV_higher": 1.69, "net_spin_moment_mu_B": 1, "new_bonds_angstrom": {"Si152–N246": 1.77, "O222–N246": 1.34}, "broken_bonds_angstrom": {"Zn59–O90": 3.01, "Si152–O222": 2.6}}]}}, {"charge": "−1", "formation_energy_eV": {"HSE06": 6.48, "HISS": 7.13, "r²SCAN": 5.43}, "in_HSE06": {"net_spin_moment_mu_B": 0, "atoms": [{"atom": "N246", "bonds_angstrom": {"O222": 1.452, "Si152": 1.756, "Zn59": 2.118, "In29": 2.148}, "bond_angles_degrees": [92.6, 101.0, 107.6, 108.5, 121.0, 123.4], "iao_charge": -0.74}, {"atom": "In29", "bonds_angstrom": {"O213": 2.13, "N246": 2.148, "O218": 2.19, "O122": 2.21, "O115": 2.264, "O119": 2.39}, "iao_charge": 1.19, "iao_charge_in_the_clean_stack": 1.27}, {"atom": "O222", "bonds_angstrom": {"N246": 1.452, "Ga15": 2.015, "Zn43": 2.094}, "bond_angles_degrees": [91.8, 115.0, 138.4], "iao_charge": -0.68, "iao_charge_in_the_clean_stack": -0.99}, {"atom": "Zn43", "bonds_angstrom": {"O211": 1.825, "O134": 1.923, "O138": 1.942, "O222": 2.094}, "bond_angles_degrees": [79.5, 96.9, 103.4, 110.3, 115.1, 133.9], "iao_charge": 1.53, "iao_charge_in_the_clean_stack": 1.53}, {"atom": "O87", "bonds_angstrom": {"Si155": 1.615, "Ga8": 1.779}, "bond_angles_degrees": [141.4], "iao_charge": -0.89, "iao_charge_in_the_clean_stack": -0.93}, {"atom": "Zn59", "bonds_angstrom": {"O119": 1.998, "O95": 2.086, "N246": 2.118, "O90": 2.145, "O117": 2.199}, "iao_charge": 1.51, "iao_charge_in_the_clean_stack": 1.54}, {"atom": "Si152", "bonds_angstrom": {"O99": 1.619, "O217": 1.643, "O118": 1.653, "N246": 1.756}, "bond_angles_degrees": [104.4, 106.8, 107.0, 111.3, 113.0, 114.3], "iao_charge": 1.75, "iao_charge_in_the_clean_stack": 1.81}], "new_bonds_angstrom": {"Ga10–O218": 2.27, "Ga15–O222": 2.02, "In29–N246": 2.15, "Zn43–O222": 2.09, "Zn59–N246": 2.12, "Si152–N246": 1.76, "O222–N246": 1.45}, "broken_bonds_angstrom": {"In29–O222": 2.81, "Zn43–O87": 2.94, "Zn59–O222": 2.91, "Si152–O222": 2.61}, "largest_move_of_a_host_atom_angstrom": {"within 5 Å": 1.83, "beyond": 0.2}, "localised_orbitals": [{"eV": 1.31, "spin": "both", "filling": 1.0, "share_on_the_near_atoms": 0.94, "largest_shares": {"O222": 0.36, "N246": 0.34}}], "included_correction_for_periodic_images_eV": 0.09, "near_atoms_angstrom": {"O95": [0.57, 0.26, 0.56], "Zn42": [-0.18, 1.04, -1.17], "Ga15": [-0.75, -1.08, 1.0], "O222": [-0.24, -1.69, -0.85], "Zn59": [2.33, -0.79, 0.18], "Zn55": [0.14, 1.3, 2.2], "O75": [-2.09, 1.3, -0.74], "N246": [1.15, -2.09, -1.01], "O134": [-2.45, -1.52, 0.44], "O227": [-1.26, -0.15, 2.7], "O71": [-0.81, 0.3, -3.01], "O218": [0.04, -2.56, 1.85], "O198": [0.9, 2.8, -1.24], "O204": [-0.72, 2.86, 1.34], "Zn43": [-2.14, -2.49, -1.19], "O119": [2.62, -2.12, 1.65], "Si152": [1.48, -2.31, -2.72], "O117": [3.71, 0.74, 0.93], "In29": [1.28, -3.68, 0.43], "O138": [-2.53, -1.51, -2.82], "O217": [2.28, -1.01, -3.34], "O99": [0.05, -2.3, -3.48], "O90": [3.93, -0.92, -1.24], "O211": [-1.81, -4.24, -1.57], "O118": [2.29, -3.74, -2.88], "O115": [0.07, -5.36, 1.35], "O213": [1.47, -5.31, -0.92], "O122": [2.83, -4.74, 1.6], "Si155": [5.26, -1.49, -1.99], "O87": [-5.06, -2.81, -1.35], "Ga8": [-5.39, -4.54, -1.05]}}, "change of HSE06's formation energy in a cell of twice the area, eV": -0.01, "higher_forms_without_the_electronic_search": {"HSE06": [{"eV_higher": 0.06, "net_spin_moment_mu_B": 0, "new_bonds_angstrom": {"Ga15–O222": 2.08, "In29–O211": 2.21, "In29–N246": 2.16, "Zn59–N246": 2.07, "Si152–N246": 1.75, "O222–N246": 1.48}, "broken_bonds_angstrom": {"In29–O119": 3.84, "In29–O122": 3.41, "In29–O222": 2.58, "Zn59–O117": 2.6, "Zn59–O222": 2.89, "Si152–O222": 2.61}}], "r²SCAN": [{"eV_higher": 0.04, "net_spin_moment_mu_B": 0, "new_bonds_angstrom": {"Ga15–O222": 2.07, "In29–O211": 2.22, "In29–N246": 2.16, "Zn59–N246": 2.06, "Si152–N246": 1.75, "O222–N246": 1.52}, "broken_bonds_angstrom": {"In29–O119": 3.84, "In29–O122": 3.32, "Zn59–O117": 2.43, "Zn59–O222": 2.92, "Si152–O222": 2.64}}, {"eV_higher": 0.15, "net_spin_moment_mu_B": 0, "new_bonds_angstrom": {"In29–N246": 2.14, "Zn43–N246": 1.92, "Zn54–O108": 2.3, "Si156–N246": 1.88, "O211–N246": 1.56}, "broken_bonds_angstrom": {"In29–O119": 3.93, "In29–O122": 3.45, "Zn43–O211": 2.77, "Zn54–O61": 2.74, "Zn59–O117": 2.46}}, {"eV_higher": 0.23, "net_spin_moment_mu_B": 0, "new_bonds_angstrom": {"Ga15–N246": 1.9, "Zn42–N246": 1.94, "Zn54–O108": 2.22, "Zn55–N246": 2.03, "Zn57–O95": 2.18, "O95–N246": 1.47}, "broken_bonds_angstrom": {"Ga15–O95": 2.97, "In27–O225": 2.84, "Zn42–O95": 2.73, "Zn51–O201": 2.87, "Zn54–O61": 2.71, "Zn55–O95": 2.56}}, {"eV_higher": 0.32, "net_spin_moment_mu_B": 0, "new_bonds_angstrom": {"Zn42–N246": 1.94, "Zn55–O189": 2.1, "Zn57–N246": 2.02, "Zn59–N246": 1.97, "O95–N246": 1.5}, "broken_bonds_angstrom": {"Zn42–O95": 2.73, "Zn57–O106": 3.37, "Zn59–O95": 2.66}}, {"eV_higher": 0.54, "net_spin_moment_mu_B": 0, "new_bonds_angstrom": {"Ga10–O218": 1.99, "Ga15–N246": 2.08, "In29–N246": 2.1, "Zn43–N246": 2.03, "O222–N246": 1.51}, "broken_bonds_angstrom": {"Ga4–O79": 2.52, "In29–O222": 2.78, "Zn43–O87": 3.39, "Zn44–O89": 2.77}}, {"eV_higher": 0.94, "net_spin_moment_mu_B": 0, "new_bonds_angstrom": {"In29–N246": 2.07, "Zn42–O222": 2.1, "Zn54–O108": 2.21, "Zn55–O189": 2.17, "Si152–N246": 1.69, "O222–N246": 1.45}, "broken_bonds_angstrom": {"In29–O119": 3.14, "In29–O222": 3.05, "Zn54–O61": 2.75, "Zn59–O90": 2.79, "Si152–O222": 2.51}}]}}], "charges_tried_and_not_held": {"r²SCAN": {"+5": "a hole lay in the stack's own filled states, wholly or in part", "−2": "an electron lay in the stack's own empty states, wholly or in part", "−3": "an electron lay in the stack's own empty states, wholly or in part"}}, "agreement_of_the_functionals": {"formation_energies_of_one_sign": "3 of 5"}, "run_times": ["r²SCAN relaxation in our DFT code (245 atoms): 102 s on 16 vCPUs (AMD EPYC).", "search of the defect's forms with the learned potential PET-MAD, 2 runs (246 atoms): 382 to 762 s each on 16 vCPUs (AMD EPYC).", "r²SCAN single point with a search for lower states in our DFT code (245 atoms): 126 s on 16 vCPUs (AMD EPYC).", "r²SCAN rough single points on the proposed forms in our DFT code, 5 runs (246 atoms): 120 to 182 s each on 16 vCPUs (AMD EPYC 9755, Intel Xeon 6975P-C).", "r²SCAN relaxation in our DFT code, 57 runs (245 to 246 atoms): 13 to 41 s each on one H100.", "relaxations with a learned potential, and not DFT, 10 runs (246 atoms): 7 to 24 s each on one shared H100.", "r²SCAN single point with a search for lower states in our DFT code, 8 runs (246 atoms): 13 to 29 s each on one H100.", "HSE06 relaxation in our DFT code (245 atoms): 22 s on one H200.", "HSE06 single point with a search for lower states in our DFT code (245 atoms): 39 s on one H200.", "HSE06 relaxation in our DFT code, 14 runs (246 to 491 atoms): 19 to 91 s each on one H100.", "HSE06 single point with a search for lower states in our DFT code, 11 runs (246 atoms): 36 to 275 s each on one H100.", "HISS single point with a search for lower states in our DFT code, 5 runs (246 atoms): 53 to 139 s each on one H100.", "HISS single point with a search for lower states in our DFT code (245 atoms): 61 s on one H200.", "TASK single point with a search for lower states in our DFT code, 5 runs (246 atoms): 13 to 27 s each on one H100.", "TASK single point with a search for lower states in our DFT code (245 atoms): 119 s on 16 vCPUs (AMD EPYC)."]}